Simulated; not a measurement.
{"material": "IrTe2", "space_group": "P-3m1 (164)", "method": "Plane-wave PAW DFT in our DFT code, on a perfect, fully ordered crystal, which may really be disordered, or stable only at another pressure or temperature. The main method, r²SCAN, relaxed it at 0 K within its space group, and searched its primitive cell for a lower electronic or magnetic state. Its Fermi surface is in r²SCAN, PBEsol, LAK (the meta-GGA of Lebeda, Aschebrock and Kümmel), HSE06 and r²SCAN with spin–orbit coupling, all from that structure and any moments, with no further search. Spin–orbit coupling is left out unless it's named. The interpolated bands were cut into sheets at a row of energies, for a thermal mean at 295 K, and Chambers's formula was summed over the electrons' semiclassical orbits on them, without magnetic breakdown. Except in any section on phonons, the scattering isn't calculated. Every state is assumed to have either the same mean free path λ or the same relaxation time, whose size then cancels from the weak-field Hall coefficient.", "definitions": "The Hall tensor R is that of E = (R B) × J, and is negative for electrons. Its mean is a third of its trace. The Hall density is 1/|eR|, from that mean, and counts the carriers only for a single round pocket. ρλ is the resistivity times an equal path, and its mean is that of the mean conductivity. The Hall mobility is the size of the mean R over the mean resistivity, so in an anisotropic metal it mixes directions. It's left out where the anisotropy is extreme, or puts it above the mobility for every choice of axes. The ballistic conductance is per area of the named plane. x lies along a, y in the plane of a and b, and z at right angles to both.", "tests": "Our tests, as shares of a Hall tensor's largest component (or of 0.5e-10 m³/C, if that is more), for assumed scattering: in the main method, finer meshes and sheets moved about 4,000 metals' tensors at 0 K by a median 0.3%, about one in 100 by over 10%, and the worst by 56%. Our own sum over the triangles stands in for the orbits where the usual sheets failed, where ρλ differs over tenfold between directions, or where the tensors at 0 and 295 K lie very far apart. In PBEsol, VASP with BoltzTraP2 repeated 131 cells of up to 8 atoms within a median 2.5% for equal paths and 5% for equal times, though a tenth were over about 20% off, and the worst 73%. The finer settings moved the mean transverse magnetoresistance at 100 T nm by a median 0.3% of itself and up to 20%, where it's over 0.001%. HSE06's k-mesh is twice as coarse as the others', and neither it nor the phonons' meshes were tested.", "lab_check": "Our Hall coefficients missed their lab check, which was fixed beforehand for equal paths. In 15 nonmagnetic compounds at room temperature, two of them silicides and none an aluminide, the main method's differed from the measured ones by a median 59%, with one sign wrong, and 5 of 14 elements' signs were wrong too. For equal times the compounds' differed by 57%, with no sign wrong. With the phonons' own scattering they differed by 39%, with no sign wrong, in the 14 that gave a value. Most of the measurements are of films or were read off figures, and three doubtful ones were left out. Other studies of three of our worst misses, which we looked for only afterwards, differ from those used by up to tenfold and lie nearer to ours, so these figures may overstate our errors up to twofold.", "series": ["The Ir–Te system: Hall coefficients", "Crystals in P-3m1 with 2 Te and 1 X in the primitive cell: Hall coefficients"], "doubts": ["Dispersion may matter to its structure, and was left out, so any weakly bound layers or chains may lie too far apart.", "Some of these results are doubtful; see the notes after them."], "with_the_phonons'_scattering": {"method": "The linearised Boltzmann equation was solved at 295 K, at each functional's own 0 K lattice and without spin–orbit coupling, with harmonic phonons and their couplings from density-functional perturbation theory. It leaves out thermal expansion, anharmonicity, defects and all other scattering. The mean free path is ρλ over the resistivity, averaged over three axes.", "by_method": {"r²SCAN": {"Hall_coefficient_1e-10_m3_C": {"field along a": -0.459, "field along c": -1.82, "mean": -0.912}, "resistivity_uohm_cm": {"along a": 38.7, "along c": 80.7, "mean": 46.8}, "mean_free_path_nm": 2.99, "Hall_mobility_cm2_V_s": 1.9, "cell_lengths_A": [3.958, 3.958, 5.548]}, "PBEsol": {"Hall_coefficient_1e-10_m3_C": {"field along a": -0.569, "field along c": -1.6, "mean": -0.914}, "resistivity_uohm_cm": {"along a": 28.6, "along c": 55.6, "mean": 34.2}, "mean_free_path_nm": 3.69, "Hall_mobility_cm2_V_s": 2.7, "cell_lengths_A": [3.937, 3.937, 5.33]}, "RPBE": {"Hall_coefficient_1e-10_m3_C": {"field along a": -0.319, "field along c": -2.01, "mean": -0.883}, "resistivity_uohm_cm": {"along a": 58.8, "along c": 131.0, "mean": 72.1}, "mean_free_path_nm": 2.08, "Hall_mobility_cm2_V_s": 1.2, "cell_lengths_A": [4.012, 4.012, 5.73]}}, "the_resistivity's_lab_check": "This method missed its lab check. At room temperature the main method differed from the measured phonon-limited resistivities of 10 compounds by a factor of 1.6 on average (7 too low). Studies of one compound can differ by 70%. It differed from 16 less certain values, most of which include defects' resistance, by a factor of 1.9 on average (15 too low)."}, "Hall_coefficient_at_295_K_for_assumed_scattering_1e-10_m3_C": {"r²SCAN": {"equal_mean_free_paths": {"field along a": 2.11, "field along c": 3.91, "mean": 2.71}, "equal_relaxation_times": {"field along a": -0.263, "field along c": -0.113, "mean": -0.213}}, "PBEsol": {"equal_mean_free_paths": {"field along a": 1.93, "field along c": 3.62, "mean": 2.49}, "equal_relaxation_times": {"field along a": -0.228, "field along c": -0.292, "mean": -0.249}}, "LAK": {"equal_mean_free_paths": {"field along a": 1.93, "field along c": 3.79, "mean": 2.55}, "equal_relaxation_times": {"field along a": -0.212, "field along c": 0.085, "mean": -0.113}}, "HSE06": {"equal_mean_free_paths": {"field along a": 1.66, "field along c": 3.93, "mean": 2.42}, "equal_relaxation_times": {"field along a": -0.071, "field along c": 0.906, "mean": 0.255}}, "r²SCAN with spin–orbit coupling": {"equal_mean_free_paths": {"field along a": 2.34, "field along c": 4.26, "mean": 2.98}, "equal_relaxation_times": {"field along a": -0.021, "field along c": 0.419, "mean": 0.126}}}, "its_mean_for_equal_paths": {"sign": "All 5 methods with a value have it positive, though they share that assumption.", "range_across_methods_1e-10_m3_C": 0.56, "as_percent_of_their_mean_size": 21.0, "equal_times_give_the_opposite_sign_in": ["r²SCAN", "PBEsol", "LAK"]}, "by_band_in_r²SCAN_for_equal_paths": {"about": "The bands near the Fermi level, upwards in energy, but for those with next to no part. Two that a screw axis sticks together on a face of the zone count as one.", "bands": [{"percent_of_the_conductivity": 4.4, "part_of_the_mean_Hall_coefficient_1e-10_m3_C": 0.52}, {"percent_of_the_conductivity": 31.9, "part_of_the_mean_Hall_coefficient_1e-10_m3_C": 1.3}, {"percent_of_the_conductivity": 63.7, "part_of_the_mean_Hall_coefficient_1e-10_m3_C": 0.887}]}, "magnetoresistance": {"about": "The rise of the resistivity in a field, in % and to no finer than 0.001, for equal paths. It depends only on the field times the path. A mean is over fields and currents along x, y and z. These values have no lab check.", "transverse_mean": {"r²SCAN": {"100 T nm": 0.71, "1000 T nm": 24.0}, "PBEsol": {"100 T nm": 0.72, "1000 T nm": 25.0}, "LAK": {"100 T nm": 0.72, "1000 T nm": 24.0}, "HSE06": {"100 T nm": 0.72, "1000 T nm": 24.0}, "r²SCAN with spin–orbit coupling": {"100 T nm": 0.45, "1000 T nm": 21.0}}, "longitudinal_mean": {"r²SCAN": {"100 T nm": 0.61, "1000 T nm": 27.0}, "PBEsol": {"100 T nm": 0.61, "1000 T nm": 27.0}, "LAK": {"100 T nm": 0.61, "1000 T nm": 27.0}, "HSE06": {"100 T nm": 0.58, "1000 T nm": 26.0}, "r²SCAN with spin–orbit coupling": {"100 T nm": 0.48, "1000 T nm": 25.0}}, "in_r²SCAN_at_100_T_nm": {"field along x": {"current along x": 0.41, "current along y": 0.62, "current along z": 0.44}, "field along y": {"current along x": 0.61, "current along y": 0.44, "current along z": 0.44}, "field along z": {"current along x": 1.1, "current along y": 1.1, "current along z": 0.97}}}, "Fermi_surface": {"r²SCAN": {"rho_lambda_1e-16_ohm_m2": {"along a": 11.8, "along c": 23.2, "mean": 14.1}, "mean_speed_1e5_m_s": 6.45, "ballistic_conductance_1e15_S_m2": {"(0001)": 0.43, "(10-10)": 0.602, "(11-20)": 0.598, "(10-11)": 0.556}}, "PBEsol": {"rho_lambda_1e-16_ohm_m2": {"along a": 11.5, "along c": 22.7, "mean": 13.8}, "mean_speed_1e5_m_s": 6.23, "ballistic_conductance_1e15_S_m2": {"(0001)": 0.439, "(10-10)": 0.614, "(11-20)": 0.611, "(10-11)": 0.57}}, "LAK": {"rho_lambda_1e-16_ohm_m2": {"along a": 11.8, "along c": 24.2, "mean": 14.2}, "mean_speed_1e5_m_s": 6.55, "ballistic_conductance_1e15_S_m2": {"(0001)": 0.418, "(10-10)": 0.6, "(11-20)": 0.596, "(10-11)": 0.552}}, "HSE06": {"rho_lambda_1e-16_ohm_m2": {"along a": 12.0, "along c": 25.1, "mean": 14.6}, "mean_speed_1e5_m_s": 7.45, "ballistic_conductance_1e15_S_m2": {"(0001)": 0.403, "(10-10)": 0.585, "(11-20)": 0.582, "(10-11)": 0.536}}, "r²SCAN with spin–orbit coupling": {"rho_lambda_1e-16_ohm_m2": {"along a": 13.7, "along c": 26.5, "mean": 16.4}, "mean_speed_1e5_m_s": 5.94, "ballistic_conductance_1e15_S_m2": {"(0001)": 0.364, "(10-10)": 0.513, "(11-20)": 0.518, "(10-11)": 0.463}}}, "at_0_K": {"Hall_coefficient_1e-10_m3_C": {"r²SCAN": {"equal_mean_free_paths": {"field along a": 2.06, "field along c": 3.88, "mean": 2.67}, "equal_relaxation_times": {"field along a": -0.276, "field along c": -0.127, "mean": -0.226}}}, "largest_change_of_a_component_with_finer_meshes_and_sheets_in_r²SCAN": {"equal_mean_free_paths": {"1e-10_m3_C": 0.006, "percent_of_the_largest_component": 0.1}, "equal_relaxation_times": {"1e-10_m3_C": 0.002, "percent_of_the_largest_component": 0.7}}}, "copper_calculated_likewise": {"Hall_coefficient_at_295_K_1e-10_m3_C": {"with_the_phonons'_scattering": {"r²SCAN": -0.399, "PBEsol": -0.389, "RPBE": -0.477}, "equal_mean_free_paths": {"r²SCAN": -0.357, "PBEsol": -0.358, "LAK": -0.35, "HSE06": -0.375}, "equal_relaxation_times": {"r²SCAN": -0.452, "PBEsol": -0.453, "LAK": -0.444, "HSE06": -0.472}}, "transverse_magnetoresistance_at_100_T_nm_percent": {"r²SCAN": 0.027, "PBEsol": 0.027, "LAK": 0.027, "HSE06": 0.028}}, "structure_in_r²SCAN": {"conventional_cell": {"lengths_A": [3.9582, 3.9582, 5.5485], "angles_deg": [90.0, 90.0, 120.0]}, "primitive_vectors_A": [[3.9582, 0.0, 0.0], [-1.9791, 3.4279, 0.0], [0.0, 0.0, 5.5485]], "fractional_sites": [["Ir", 0.0, 0.0, 0.0], ["Te", 0.3333, 0.6667, 0.246], ["Te", 0.6667, 0.3333, 0.754]]}, "notes_on_the_results": {"doubts": ["The mean Hall coefficient's sign depends on the scattering: r²SCAN's for equal paths is the opposite of that for equal times and the phonons' own scattering in r²SCAN, PBEsol and RPBE, and so may be wrong."]}, "run_times": ["r²SCAN relaxation of the crystal, with a search for lower electronic states, in our DFT code (3 atoms): 43 s on 32 vCPUs (AMD EPYC).", "r²SCAN Fermi sheets at 295 K, with their orbits in a magnetic field, in our DFT code (3 atoms): 72 s on 16 vCPUs (Intel Xeon).", "r²SCAN Fermi sheets at 0 K, with their orbits in a magnetic field, in our DFT code, 2 runs (3 atoms): 40 to 51 s each on 16 vCPUs (Intel Xeon).", "PBEsol Fermi sheets at 295 K, with their orbits in a magnetic field, in our DFT code (3 atoms): 31 s on 16 vCPUs (AMD EPYC).", "LAK Fermi sheets at 295 K, with their orbits in a magnetic field, in our DFT code (3 atoms): 34 s on 16 vCPUs (AMD EPYC).", "HSE06 Fermi sheets at 295 K, with their orbits in a magnetic field, in our DFT code (3 atoms): 85 s on 16 vCPUs (Intel Xeon).", "r²SCAN with spin–orbit coupling Fermi sheets at 295 K, with their orbits in a magnetic field, in our DFT code (3 atoms): 64 s on 16 vCPUs (Intel Xeon).", "r²SCAN phonons and their Hall coefficient, in our DFT code (3 atoms): 744 s on 32 vCPUs (Intel Xeon).", "PBEsol relaxation of the crystal, with a search for lower electronic states, in our DFT code (3 atoms): 39 s on 32 vCPUs (Intel Xeon).", "PBEsol phonons and their Hall coefficient, in our DFT code (3 atoms): 359 s on 32 vCPUs (AMD EPYC).", "RPBE relaxation of the crystal, with a search for lower electronic states, in our DFT code (3 atoms): 33 s on 32 vCPUs (AMD EPYC).", "RPBE phonons and their Hall coefficient, in our DFT code (3 atoms): 792 s on 32 vCPUs (Intel Xeon)."]}